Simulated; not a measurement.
{"formula": "CaIn2S4", "space_group": "Cccm", "property": "point defect", "of": {"defect": "S vacancy", "site": ["S", "8k", 0.25, 0.25, 0.1818]}, "method": {"name": "DD-RSH-CAM supercell at one k-point, with the atoms held where r²SCAN left them after a search in PBEsol, and corrected for its size", "program": "VASP 6.6.1, with our DFT code for the band gap and the permittivities, and pydefect 0.10.1 for the correction", "known_error": "Seven anion vacancies' levels were 0.2 eV from measured ones on average."}, "notes": ["The remaining notes are on the crystal's structure and ground state.", "The gap in r²SCAN is typically 20 to 30% too narrow, by our tests."], "structure": {"cell": {"a": 6.544, "b": 10.208, "c": 10.259}, "sites": [["Ca", "4a", 0, 0, 0.25], ["In", "8l", 0.0036, 0.2813, 0], ["S", "8k", 0.25, 0.25, 0.1818], ["S", "8l", 0.2117, 0.9292, 0]], "relaxed_in": "r²SCAN", "starting_structure": "a calculated one from the Open Quantum Materials Database"}, "values": {"host_band_gap_eV": 3.59, "stable_charges": [2, 0, -2], "further_charges_may_be_stable": true, "transition_levels": [{"charges": "+2/0", "above_valence_band_eV": 1.73, "below_conduction_band_eV": 1.87}, {"charges": "0/-2", "above_valence_band_eV": 2.89, "below_conduction_band_eV": 0.7}]}, "ground_state": {"method": "r²SCAN", "program": "our DFT code", "energy_above_hull_meV_per_atom": 41, "magnetic_order": "none"}, "notes_on_the_results": {"notes": ["Charges from +2 to −2 were calculated, in a supercell of 56 atoms whose images lie 12.1 Å apart. There, at one mean-value k-point, away from Γ, VASP relaxed 14 defect structures with PBEsol, and then, with r²SCAN, the best at each charge that the defect held. A relaxation stops, often at its first step in the second functional, once it is predicted to gain under 4 meV more in the first or 8 meV in the second, and that gain is counted. One that runs out of steps may have up to 50 meV left. The size correction (after Kumagai and Oba) uses a static permittivity of 10.2 to 14.9 by axis. Of two sites it is on the one that is lowest at a charge of +2, by 0.07 eV in PBEsol. Its other charges were started only there, and on another site its levels may differ.", "VASP then ran DD-RSH-CAM on five of the defect's structures and on the perfect cell, with the atoms held. Those are the states that were stable in r²SCAN or might become so, and the hybrid hasn't tested any other charge. The valence-band top is the perfect cell's highest level, moved by r²SCAN's step from its k-point to the true top, and the gap of 3.6 eV is DD-RSH-CAM's by our DFT code. DD-RSH-CAM's share of exact exchange falls from 100% at short range to 18% at long range, which is the inverse of the crystal's electronic permittivity, and is half way between at 0.4 Å.", "As the Fermi level rises through the gap, the defect's charge goes from +2 to 0, then −2. (+2/0) lies 1.73 eV above the valence-band top and 1.87 eV below the conduction-band bottom. It takes more than one electron at once (negative U), and there the charge +1 lies 0.23 eV higher. (0/−2) lies 2.89 eV above the valence-band top and 0.70 eV below the conduction-band bottom. It takes more than one electron at once, but there the charge −1 lies 0.07 eV higher, so near that a negative U isn't shown.", "Counting from the valence-band top, the study from r²SCAN's energies, in HSE06's gap of 3.1 eV, has (+2/0) at 1.31 eV; (0/−2) at 2.47 eV. That puts (+2/0) 1.80 eV and (0/−2) 0.64 eV below HSE06's conduction-band bottom.", "At a charge of +2, its 2 nearest In (at first 2.49 Å away) move about 0.85 Å outwards. At a charge of 0, its 2 nearest In (at first 2.49 Å away) move about 0.25 Å inwards. At a charge of −2, its 2 nearest In (at first 2.49 Å away) move about 0.5 Å inwards."]}, "run_times": {"this_property": ["Our DFT code, r²SCAN DFPT permittivity and Born charges with their ground state (14 atoms, 48 k-points, further k-points of its own for the field's response): 19 s on 16 vCPUs (AMD EPYC).", "Our DFT code, RPA@r²SCAN dielectric matrix at one q-point with its ground state (14 atoms, 3 k-points, 1,429 empty bands, 150 eV screening cutoff): 50 s on 16 vCPUs (Intel Xeon).", "Our DFT code, DD-RSH-CAM single point (14 atoms, 32 k-points): 80 s on 16 vCPUs (Intel Xeon).", "Our DFT code, DD-RSH-CAM's screened stand-in single point with band energies (14 atoms, 32 k-points, bands at 4 k-points): 1.7 min on 16 vCPUs (Intel Xeon).", "Our DFT code, r²SCAN single point (14 atoms, 32 k-points): 16 s on 4 vCPUs (Intel Xeon).", "Our DFT code, HSE06 single point with band energies (14 atoms, 32 k-points, bands at 4 k-points): 4.3 min on 16 vCPUs (Intel Xeon).", "Our DFT code, r²SCAN single point with band energies (14 atoms, 75 k-points, bands at 4 k-points): 28 s on 4 vCPUs (Intel Xeon).", "Our DFT code, r²SCAN DFPT Γ-point phonons, permittivity and Born charges with their ground state (14 atoms, 48 k-points, further k-points of its own for the field's response): 32 s on 16 vCPUs (AMD EPYC).", "pydefect, finite-size charge corrections, 19 runs: 2 to 3 s each on 4 vCPUs (AMD EPYC), summing to 39 s.", "Its runs, timed or not, include those on the perfect crystal, and the semilocal search for the defect's structures."]}}